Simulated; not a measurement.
{"material": "amorphous SiO₂/largely crystalline HfO₂ with an oxide layer of 75% Yb and 25% In", "family": "dipole layers between amorphous silica and largely crystalline hafnia", "design": {"dopant": "Yb", "codopant": "In", "share": 25}, "added_cations_1e14_per_cm2": {"In": 1.81, "Yb": 5.44}, "method": "Learned potentials made this structure. NEP89 quenched the two films, and PET-MAD relaxed them, and then, with every mass set to 25 u, melted the middle of the stack at 5000 K, held it at 3200 K for 4.5 ps, cooled it to 1400 K in 9 ps and then to 100 K, and relaxed it. r²SCAN in VASP at 420 eV (PAW, Γ point, dipole correction) then relaxed it for up to 12 steps, towards 0.12 eV/Å. Atoms tagged 0 stayed where the potentials put them, and those tagged 2 moved as one body. A threshold shift is the vacuum step of a blank, which is the same stack with a layer of HfO₂, less this stack's. The learned potential is poor for open 4f shells, so it melted Lu in place of Yb, and only the DFT relaxation tells the two apart. There Yb is trivalent, with its 4f electrons held in the core, so their levels are left out of the gap. Our DFT code has no PAW file of Eu, Gd or Yb with 4f in the core, so VASP calculated these cells. The undoped ones are our DFT code's.", "check_against_measurements": "This method missed its check: for six elements, differences between mean shifts were 0.32 V off, where 0.25 was allowed and predicting no change gives 0.44. That supports a large change's direction, and not its size. The other quantities are unchecked. No measured shift was compared for In. No measured shift was compared for Yb.", "limits": "There is no silicon channel, gate metal or fixed charge, and the layer was put at the interface by hand. The potentials have no explicit long-range electrostatics. PET-MAD's energies favour large dipoles more than r²SCAN's do, so it probably exaggerates differences between layers. The slab's free faces can set its gap. The melt's height is fixed by an assumed volume for each oxide, which the added thickness mostly repeats.", "note": "This is one small glass. Its step scatters from glass to glass by 0.6 to 1.2 V, depending on the layer, so only the mean of many is a prediction. A state's shares are of its weight inside VASP's PAW spheres, and another division would give other shares.", "zero_of_the_shifts": "The blank only adds HfO₂ to HfO₂, which should shift nothing, yet its vacuum step lies 0.26 ± 0.05 V from that of the stack with no layer, for an unknown cause. So the zero of these shifts is unsure by about that much, and those from the blank were mostly more negative than the measured ones. This layer's mean shift is negative from the blank and positive from the stack with no layer, so the calculation doesn't show which way it moves a threshold.", "threshold_shift_of_all_cells_V": {"mean": -0.165, "standard_error": 0.072, "cells": 125, "mean_from_the_stack_with_no_layer": 0.103}, "r2SCAN": {"vacuum_step_hafnia_less_silica_eV": -0.715, "slab_gap_eV": 3.745, "highest_filled_state_shares": {"O": 0.9, "Si": 0.0, "Hf": 0.07, "Yb": 0.02, "In": 0.0}, "lowest_empty_state_shares": {"O": 0.38, "Si": 0.03, "Hf": 0.14, "Yb": 0.16, "In": 0.29}, "threshold_shift_V": -0.702, "largest_force_left_eV_per_angstrom": 0.101, "dopants": {"In": {"effective_coordination_number": 4.89, "oxygen_bond_angstrom": 2.136, "share_of_its_oxygens_on_Si": 0.38, "share_of_its_oxygens_on_Hf": 0.5}, "Yb": {"effective_coordination_number": 4.9, "oxygen_bond_angstrom": 2.169, "share_of_its_oxygens_on_Si": 0.46, "share_of_its_oxygens_on_Hf": 0.65}}, "Si_O_Si_bridges": 42, "oxygens_on_one_Si": 13, "O_O_bonds": 0}, "structure_from_the_learned_potentials": {"cell_angstrom": [10.5, 10.5, 29.0], "elements": "O O O O O O Si O O O O O Si Si O O Si O O Si O O Si Si O O O Si O Si Si O O O O O Si O O O Si O O Si Si Si O Si Si Si Si Si O O Si Si O O O O O Si O O Si O O O O O O O Hf O Hf Hf O Hf Hf Hf O Hf O O O O O O O Hf Hf O Hf Hf O O O O Hf O O O Hf O O O O Hf O O O O O Hf O O O Hf Hf Hf O Hf O O O Hf Hf O O O O O O O O O O Hf Hf O O O Hf O O O Yb O Yb O O Yb In O Yb O O O Yb O In O Yb O", "tags": "11011101000011110100001111110101011001101010001011111001111110011000000121112121222212212121211121221121211211122111211112222122112212222121112211111111111111111111", "positions_angstrom": [[8.151, 4.608, 10.76], [7.47, 7.471, 10.93], [5.738, 10.232, 6.329], [9.847, 6.384, 11.546], [1.663, 5.128, 11.099], [5.552, 9.453, 10.165], [6.43, 6.566, 7.557], [3.519, 3.377, 11.74], [1.25, 0.537, 7.442], [0.655, 1.933, 5.322], [3.642, 8.702, 6.767], [6.142, 5.999, 9.079], [4.799, 2.267, 11.758], [4.68, 6.082, 9.839], [10.059, 1.278, 9.102], [1.502, 7.86, 11.811], [0.728, 7.141, 7.958], [1.934, 2.578, 9.68], [9.621, 7.134, 5.411], [8.644, 1.46, 8.296], [10.139, 5.967, 7.716], [3.02, 0.403, 5.649], [2.656, 3.906, 10.419], [9.249, 0.429, 11.815], [8.006, 10.041, 11.211], [8.836, 2.011, 11.505], [0.208, 10.263, 11.369], [0.573, 3.19, 15.204], [0.461, 9.756, 5.216], [8.244, 6.094, 11.449], [0.999, 1.764, 8.479], [3.713, 4.754, 9.5], [2.16, 6.698, 7.306], [0.878, 7.225, 9.531], [4.45, 1.277, 10.538], [4.944, 6.432, 6.843], [1.363, 0.512, 5.826], [7.746, 2.482, 9.196], [7.332, 3.928, 15.828], [7.773, 0.113, 8.07], [4.202, 10.386, 9.789], [8.379, 9.39, 5.9], [4.146, 4.331, 15.38], [7.14, 9.61, 6.957], [4.124, 10.233, 6.706], [3.674, 7.267, 7.478], [6.089, 8.901, 12.699], [10.28, 2.947, 6.306], [0.863, 6.596, 10.998], [9.112, 10.134, 14.874], [1.709, 9.496, 11.502], [7.743, 3.008, 10.734], [1.771, 7.123, 20.08], [0.056, 8.493, 7.363], [9.87, 8.713, 5.91], [6.762, 8.975, 11.202], [0.522, 4.42, 14.132], [2.484, 10.073, 12.758], [4.874, 1.527, 13.155], [1.036, 8.768, 17.913], [7.667, 5.88, 12.976], [9.252, 5.818, 6.359], [8.962, 2.128, 6.844], [4.856, 6.204, 11.408], [8.069, 2.298, 16.02], [9.746, 4.379, 5.716], [3.961, 7.389, 9.073], [6.796, 8.162, 7.62], [7.65, 5.815, 6.765], [4.055, 0.388, 8.2], [0.745, 3.134, 7.622], [2.725, 9.764, 10.213], [5.225, 6.724, 22.253], [8.74, 6.839, 20.112], [0.598, 7.74, 16.274], [7.466, 7.794, 16.413], [5.224, 2.84, 23.727], [8.873, 0.233, 18.29], [3.474, 4.136, 23.357], [3.652, 7.712, 19.578], [1.725, 2.841, 23.729], [6.976, 9.387, 23.354], [10.475, 0.357, 21.968], [6.974, 2.886, 21.772], [9.466, 2.974, 15.349], [5.227, 8.092, 23.725], [5.224, 0.033, 23.779], [8.098, 2.306, 17.657], [3.472, 2.886, 21.772], [1.921, 5.282, 17.721], [3.475, 9.387, 23.354], [8.706, 8.712, 17.725], [6.972, 4.136, 23.357], [10.265, 2.988, 19.654], [3.614, 4.053, 17.976], [6.007, 4.156, 18.963], [3.475, 0.358, 21.965], [4.038, 0.478, 15.692], [8.722, 6.723, 22.255], [10.478, 8.137, 21.768], [3.511, 6.71, 17.829], [8.697, 1.536, 20.117], [10.475, 9.384, 23.356], [1.729, 1.706, 20.233], [3.476, 5.609, 21.968], [3.804, 9.536, 18.871], [5.326, 6.732, 20.117], [1.724, 6.722, 22.252], [6.788, 0.369, 18.571], [8.539, 4.105, 19.632], [7.072, 1.48, 15.067], [8.725, 8.092, 23.726], [8.724, 0.033, 23.784], [6.948, 2.412, 19.403], [3.777, 6.937, 13.951], [5.068, 1.807, 20.053], [10.475, 2.884, 21.775], [5.658, 4.414, 16.861], [10.379, 7.848, 19.454], [3.323, 2.831, 19.589], [5.626, 9.053, 16.588], [5.226, 1.473, 22.254], [3.476, 8.136, 21.77], [1.724, 5.282, 23.78], [5.224, 5.282, 23.781], [7.148, 5.728, 19.576], [1.724, 1.473, 22.256], [8.726, 2.842, 23.729], [6.067, 6.61, 15.316], [1.322, 3.67, 16.576], [8.721, 5.282, 23.783], [6.973, 5.609, 21.967], [5.403, 2.372, 17.126], [6.978, 8.137, 21.769], [1.724, 8.091, 23.723], [6.977, 0.361, 21.966], [1.725, 0.032, 23.782], [4.976, 0.256, 17.66], [10.474, 4.136, 23.358], [10.116, 9.814, 19.622], [3.137, 1.41, 18.089], [0.241, 6.404, 17.928], [8.726, 1.474, 22.258], [10.472, 5.609, 21.969], [6.253, 2.95, 11.389], [2.401, 8.652, 15.754], [2.678, 5.222, 14.066], [9.094, 0.629, 16.18], [3.328, 2.516, 16.23], [1.792, 6.149, 15.794], [9.154, 6.825, 15.65], [8.794, 5.068, 14.627], [5.701, 6.842, 13.182], [1.55, 1.955, 14.842], [1.564, 0.103, 18.837], [0.029, 9.328, 15.022], [7.785, 9.207, 14.909], [0.062, 1.533, 18.259], [2.048, 10.361, 14.67], [9.234, 0.396, 13.445], [4.119, 7.56, 15.946], [6.879, 6.21, 17.683], [5.792, 0.079, 14.334], [1.443, 4.12, 19.379]]}, "structure_after_r2SCAN": {"cell_angstrom": [10.5, 10.5, 29.0], "elements": "O O O O O O Si O O O O O Si Si O O Si O O Si O O Si Si O O O Si O Si Si O O O O O Si O O O Si O O Si Si Si O Si Si Si Si Si O O Si Si O O O O O Si O O Si O O O O O O O Hf O Hf Hf O Hf Hf Hf O Hf O O O O O O O Hf Hf O Hf Hf O O O O Hf O O O Hf O O O O Hf O O O O O Hf O O O Hf Hf Hf O Hf O O O Hf Hf O O O O O O O O O O Hf Hf O O O Hf O O O Yb O Yb O O Yb In O Yb O O O Yb O In O Yb O", "tags": "11011101000011110100001111110101011001101010001011111001111110011000000121112121222212212121211121221121211211122111211112222122112212222121112211111111111111111111", "positions_angstrom": [[8.142, 4.627, 10.711], [7.492, 7.498, 10.882], [5.738, 10.232, 6.329], [9.852, 6.374, 11.515], [1.669, 5.129, 11.056], [5.57, 9.456, 10.121], [6.43, 6.566, 7.557], [3.538, 3.374, 11.702], [1.25, 0.537, 7.442], [0.655, 1.933, 5.322], [3.642, 8.702, 6.767], [6.142, 5.999, 9.079], [4.81, 2.266, 11.738], [4.675, 6.076, 9.835], [10.058, 1.278, 9.096], [1.5, 7.858, 11.801], [0.728, 7.141, 7.958], [1.942, 2.569, 9.666], [9.621, 7.134, 5.411], [8.644, 1.46, 8.296], [10.139, 5.967, 7.716], [3.02, 0.403, 5.649], [2.664, 3.904, 10.397], [9.273, 0.458, 11.751], [8.022, 10.078, 11.15], [8.857, 2.044, 11.452], [0.219, 10.261, 11.307], [0.609, 3.271, 15.129], [0.461, 9.756, 5.216], [8.245, 6.111, 11.404], [0.999, 1.764, 8.479], [3.716, 4.754, 9.47], [2.16, 6.698, 7.306], [0.877, 7.244, 9.525], [4.466, 1.275, 10.52], [4.944, 6.432, 6.843], [1.363, 0.512, 5.826], [7.736, 2.492, 9.168], [7.372, 4.013, 15.77], [7.773, 0.113, 8.07], [4.212, 10.381, 9.78], [8.379, 9.39, 5.9], [4.186, 4.442, 15.324], [7.14, 9.61, 6.957], [4.124, 10.233, 6.706], [3.674, 7.267, 7.478], [6.12, 8.938, 12.655], [10.28, 2.947, 6.306], [0.869, 6.595, 10.981], [9.139, 10.206, 14.813], [1.713, 9.493, 11.469], [7.742, 3.027, 10.703], [1.796, 7.186, 19.978], [0.056, 8.493, 7.363], [9.87, 8.713, 5.91], [6.786, 9.003, 11.157], [0.537, 4.511, 14.065], [2.482, 10.092, 12.716], [4.884, 1.525, 13.132], [1.066, 8.825, 17.838], [7.672, 5.904, 12.929], [9.252, 5.818, 6.359], [8.962, 2.128, 6.844], [4.849, 6.188, 11.405], [8.089, 2.383, 15.95], [9.746, 4.379, 5.716], [3.961, 7.389, 9.073], [6.796, 8.162, 7.62], [7.65, 5.815, 6.765], [4.055, 0.388, 8.2], [0.745, 3.134, 7.622], [2.736, 9.748, 10.186], [5.242, 6.811, 22.131], [8.76, 6.919, 20.008], [0.619, 7.808, 16.207], [7.517, 7.861, 16.348], [5.242, 2.927, 23.604], [8.891, 0.311, 18.21], [3.492, 4.223, 23.234], [3.67, 7.795, 19.49], [1.742, 2.928, 23.607], [6.993, 9.474, 23.232], [10.492, 0.444, 21.846], [6.992, 2.974, 21.65], [9.504, 3.046, 15.29], [5.244, 8.179, 23.602], [5.242, 0.12, 23.656], [8.13, 2.389, 17.589], [3.49, 2.972, 21.65], [1.951, 5.364, 17.648], [3.492, 9.474, 23.232], [8.738, 8.792, 17.636], [6.99, 4.223, 23.234], [10.281, 3.055, 19.549], [3.652, 4.149, 17.905], [6.065, 4.24, 18.86], [3.492, 0.446, 21.843], [4.066, 0.548, 15.65], [8.74, 6.81, 22.132], [10.496, 8.224, 21.646], [3.54, 6.788, 17.752], [8.732, 1.613, 20.013], [10.492, 9.471, 23.233], [1.744, 1.773, 20.122], [3.493, 5.696, 21.845], [3.824, 9.614, 18.782], [5.332, 6.804, 20.016], [1.742, 6.81, 22.13], [6.82, 0.456, 18.49], [8.571, 4.181, 19.555], [7.102, 1.565, 14.982], [8.742, 8.178, 23.603], [8.742, 0.12, 23.661], [6.977, 2.496, 19.314], [3.799, 7.043, 13.919], [5.084, 1.899, 19.933], [10.493, 2.971, 21.652], [5.695, 4.517, 16.796], [10.396, 7.926, 19.364], [3.324, 2.912, 19.483], [5.685, 9.169, 16.518], [5.243, 1.56, 22.132], [3.493, 8.223, 21.648], [1.742, 5.369, 23.658], [5.242, 5.37, 23.659], [7.17, 5.805, 19.5], [1.742, 1.56, 22.134], [8.743, 2.929, 23.607], [6.108, 6.684, 15.276], [1.376, 3.758, 16.489], [8.738, 5.369, 23.66], [6.991, 5.696, 21.845], [5.438, 2.465, 17.043], [6.996, 8.224, 21.647], [1.742, 8.178, 23.601], [6.994, 0.448, 21.844], [1.743, 0.119, 23.66], [5.001, 0.362, 17.614], [10.491, 4.224, 23.236], [10.148, 9.89, 19.516], [3.161, 1.506, 17.988], [0.27, 6.478, 17.849], [8.744, 1.561, 22.135], [10.49, 5.696, 21.846], [6.263, 2.956, 11.373], [2.412, 8.727, 15.696], [2.707, 5.333, 14.043], [9.098, 0.704, 16.114], [3.386, 2.604, 16.138], [1.808, 6.23, 15.738], [9.182, 6.91, 15.565], [8.836, 5.136, 14.57], [5.72, 6.885, 13.157], [1.593, 2.045, 14.75], [1.591, 0.182, 18.708], [0.059, 9.415, 14.98], [7.812, 9.278, 14.843], [0.084, 1.602, 18.151], [2.087, 10.444, 14.628], [9.266, 0.445, 13.377], [4.164, 7.692, 15.908], [6.917, 6.31, 17.62], [5.843, 0.109, 14.328], [1.463, 4.172, 19.269]]}, "run_times": ["melt and quench of 2 cells with the learned potential PET-MAD, 64 runs (164 atoms): 4,088 to 6,541 s each on 4 vCPUs (AMD EPYC).", "r²SCAN relaxation in VASP, 127 runs (164 atoms): 902 to 9,894 s each on 16 vCPUs (AMD EPYC, Intel Xeon).", "HSE06 single point in VASP, 4 runs (164 atoms): 1,234 to 2,274 s each on 16 vCPUs (AMD EPYC).", "r²SCAN relaxation in VASP, with no result as it passed its time limit: 24,004 s on 16 vCPUs (AMD EPYC)."]}